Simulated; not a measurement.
{"formula": "Tl4S3", "space_group": "P2_1/c", "property": "refractive index and optical absorption", "method": {"name": "r²SCAN+rVV10 by independent particles, moved to HSE06's gap, without excitons, local fields, phonons or spin–orbit coupling", "program": "dft", "known_error": "In our tests on 54 crystals with direct gaps over 1.2 eV, it missed the refractive index measured below the gap by 3% on average, while Abbe numbers were about a quarter too high, and absorption near the edge was often only half the measured."}, "notes": ["If p, d or f levels of Tl form a band edge, spin–orbit coupling mixes them, which can brighten a weak or forbidden transition, though not one that parity forbids, and can shrink the spread between polarisations.", "The onsets share the error of HSE06's gap. In our tests on 150 semiconductors to which it gave 1 to 4 eV, HSE06 missed the measured gap by 0.3 eV on average, and was up to about 1 eV too narrow in ionic ones.", "Coordinates of k are in the reciprocal axes of the conventional cell.", "The remaining notes are on the crystal's structure and ground state.", "Without spin–orbit coupling, a narrow gap in r²SCAN+rVV10 of a compound of Sb, Te, Hg or Tl can be too wide as well as too narrow."], "caution": "Some of these results are doubtful; see the notes after them.", "values": {"refractive_index_at_long_wavelengths": 3.18, "electronic_permittivity": 10.1, "refractive_index_at_589_nm": 3.77, "refractive_index_at_589_nm_by_polarisation": {"along b": 3.74, "at 48° from a": 3.65, "at 34° from c": 3.98}, "birefringence_at_long_wavelengths": 0.194, "birefringence_at_589_nm": 0.333, "abbe_number": null, "onset_of_direct_absorption_at_1_per_μm_eV": 1.42, "onset_above_band_gap_eV": 0.06, "onset_of_direct_absorption_at_10_per_μm_eV": 1.81, "direct_absorption_at_589_nm_per_μm": 23, "efficiency_of_an_ideal_solar_cell_0.5_μm_thick_by_direct_absorption_percent": 30.7}, "structure": {"cell": {"a": 7.712, "b": 12.999, "c": 7.97, "beta": 103.59}, "sites": [["Tl", "4e", 0.0542, -0.001, 0.2842], ["Tl", "4e", 0.16, 0.2309, 0.034], ["Tl", "4e", 0.3783, 0.6854, 0.5893], ["Tl", "4e", 0.3846, 0.5579, 0.2064], ["S", "4e", 0.0559, 0.7502, 0.2674], ["S", "4e", 0.2674, 0.0448, 0.034], ["S", "4e", 0.409, 0.1421, 0.553]], "relaxed_in": "r²SCAN+rVV10", "starting_structure": "a measured one from the Crystallography Open Database"}, "ground_state": {"method": "r²SCAN+rVV10", "program": "dft", "energy_above_hull_meV_per_atom": 0, "magnetic_order": "none"}, "notes_on_the_results": {"notes": ["Every transition is moved up by 0.35 eV, which makes the least direct gap 1.37 eV, as in HSE06. That is also its band gap, to within 0.02 eV.", "The transition across r²SCAN+rVV10's least direct gap, at a point near k = (0.18, 0, 0.03), is weak: its Kane energy 2|p|²/m is 0.19 eV, as a mean over polarisations. The first transition at that point whose mean Kane energy is 1 eV or more lies 0.73 eV higher.", "Some polarisation reaches 1 per μm at 1.41 eV, and at 1.64 eV all of them do, a spread of 0.23 eV. The first polarisation lies at 10° from c and the last along a, 66° apart.", "Up to 8 eV, the mean ε₂, smoothed by 0.1 eV, has peaks of 8.1 at 2.3 eV and 13 at 3.7 eV.", "Light of 589 nm lies above the direct gap, so the index there is the real part of a complex one, which we haven't tested and which can change fast with the wavelength. The mean index doesn't rise from 656 nm to 486, where it is 3.99 and 3.32, so it has no Abbe number.", "Sunlight (AM1.5G) offers 34.5 mA/cm² above the band gap of 1.36 eV, of which a film 500 nm thick on a mirror, with no reflection at its front, absorbs 31.5. With only the radiative loss of a perfect absorber with that gap, a film's efficiency would be 30.7%.", "Spin–orbit coupling, which is left out, narrows the least direct gap by 0.08 eV, and may move the onsets by as much."]}, "run_times": {"this_property": ["HSE06 single point with band energies (28 atoms, 12 k-points, bands at 8 k-points): 49 s on 32 vCPUs (AMD EPYC).", "r²SCAN+rVV10 single point with independent-particle optics (28 atoms, 36 k-points, 18-point k-mesh for the optics, 278 bands, k·p interpolation between the k-points): 58 s on 16 vCPUs (AMD EPYC).", "r²SCAN+rVV10 single point with independent-particle optics (28 atoms, 36 k-points, 1 k-point for the optics, 43 empty bands): 30 s on 16 vCPUs (AMD EPYC).", "Together these used 50 vCPU-minutes."]}}